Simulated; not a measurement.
{"formula": "Rh2(SO4)3", "space_group": "R-3", "property": "Bader charges", "method": {"name": "r²SCAN, with Bader's analysis of the density", "program": "our DFT code", "known_error": "In our tests on over 100 crystals, our DFT code's and VASP's mean charges of an element differed by 0.01 e in the median, and by about 0.3 e at most, in perchlorates, where our DFT code's match a calculation with all the electrons."}, "notes": ["Sites are numbered by element in the order of the structure's list, and are given only where an element's atoms differ by 0.05 e or more.", "A Bader charge is not an oxidation state: in a salt it's usually smaller, and in an alloy it also counts how the atoms share the space.", "Our own script averages the atoms' charges, and gives any maximum of the density on a bond between two like atoms of a non-metal or metalloid to those atoms.", "The remaining notes are on the crystal's structure and ground state.", "In our tests on compounds of Rh, Ir, Pd, Pt or Au with oxygen or a halogen, the gap in r²SCAN was typically 30 to 50% narrower than HSE06's, which may itself be too wide."], "structure": {"cell": {"a": 8.128, "c": 22.187}, "sites": [["Rh", "6c", 0, 0, 0.1432], ["Rh", "6c", 0, 0, 0.346], ["S", "18f", 0.0021, 0.2933, 0.7495], ["O", "18f", 0.0021, 0.7873, 0.1909], ["O", "18f", 0.0529, 0.2163, 0.0869], ["O", "18f", 0.0976, 0.2357, 0.3999], ["O", "18f", 0.0963, 0.5279, 0.3701]], "relaxed_in": "r²SCAN", "starting_structure": "a calculated one from the Materials Cloud three-dimensional crystals database, as copied in the data set Massive Atomic Diversity"}, "values": {"mean_charges_e": {"Rh": 1.59, "S": 4.08, "O": -1.29}, "charges_of_unlike_sites_e": {"O1": -1.32, "O2": -1.25, "O3": -1.3, "O4": -1.27}, "mean_basin_volumes_Å3": {"Rh": 11.9, "S": 3.5, "O": 14.1}}, "ground_state": {"method": "r²SCAN", "program": "our DFT code", "energy_above_hull_meV_per_atom": 0, "magnetic_order": "none"}, "notes_on_the_results": {"notes": ["The basins leave out 4% of the cell, where the density is under 0.001 electrons per bohr³."]}, "run_times": {"this_property": ["Our DFT code, r²SCAN single point with Bader charges (34 atoms, 98 k-points): 23 s on 16 vCPUs (AMD EPYC)."]}}